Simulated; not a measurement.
{"formula": "HfZrSi", "space_group": "Ima2", "property": "electric field gradients and quadrupole couplings", "method": {"name": "r²SCAN", "program": "dft", "known_error": "In our tests on 74 crystals, 83 quadrupole couplings of various elements lay typically 10% from the measured ones, and within 25% four times in five, though small ones can be far off."}, "notes": ["The gradients are for atoms at rest. Vzz is the tensor's principal value of largest size. A coupling is the size of eQVzz/h, for the isotope's tabulated quadrupole moment Q (Stone, IAEA, INDC(NDS)-0833, 2021).", "Spin–orbit coupling is left out, which can move the gradients at and beside Hf. In our tests it moved some heavy elements' by next to nothing, and Bi's in Bi₂Se₃ by over half."], "caution": "Some of these results are doubtful; see the notes after them.", "structure": {"cell": {"a": 5.23, "b": 6.597, "c": 6.597}, "sites": [["Hf", "4b", 0.25, 0.1571, 0], ["Zr", "4b", 0.25, 0.6572, 0.1857], ["Si", "4a", 0, 0, 0.342]], "relaxed_in": "r²SCAN", "starting_structure": "a calculated one from the Open Quantum Materials Database"}, "values": {"sites": {"Hf": {"Vzz_1e21_V_per_m2": 7.05, "asymmetry": 0.68, "Vzz_axis": "towards a neighbouring Zr", "isotope": "177Hf", "quadrupole_coupling_size_MHz": 575, "highest_NQR_line_MHz": 117}, "Zr": {"Vzz_1e21_V_per_m2": 3.17, "asymmetry": 0.44, "isotope": "91Zr", "quadrupole_coupling_size_MHz": 13.5, "highest_NQR_line_MHz": 3.91}, "Si": {"Vzz_1e21_V_per_m2": 4.53, "asymmetry": 0.0}}}, "ground_state": {"method": "r²SCAN", "program": "dft", "energy_above_hull_meV_per_atom": 4, "magnetic_order": "none"}, "notes_on_the_results": {"notes": ["At Zr and Si, a coarser mesh of k-points may change the gradient by up to a quarter, or by 0.04 × 10²¹ V/m² where it is small."]}, "run_times": {"this_property": ["r²SCAN single point with electric field gradients, 2 runs (6 atoms): 10 s (12×12×12 k-mesh) and 47 s (4,000 k-points) on 16 vCPUs (Intel Xeon)."]}}